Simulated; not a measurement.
{"formula": "ZrSnCl6", "space_group": "P-31c", "property": "Mössbauer parameters", "of": {"nucleus": "119Sn"}, "method": {"name": "r²SCAN+rVV10", "program": "dft", "known_error": "In our tests its isomer shifts missed 27 measured ones by 0.12 mm/s on average, and its splittings were typically a quarter off, and too large for tin(II)."}, "notes": ["The parameters are for atoms at rest. Velocities are for the γ ray of 23.87 keV. The splitting has the sign of eQVzz, for the excited level's tabulated quadrupole moment Q of −132 mb (Stone, IAEA, INDC(NDS)-0833, 2021).", "The isomer shift is against CaSnO₃ or SnO₂, from the density at the nucleus by a straight line that is fitted to the measured shifts of 27 sites. How well it ranks similar crystals hasn't been tested.", "Spin–orbit coupling is left out, which can move the gradients at and beside Sn. In our tests it moved some heavy elements' by next to nothing, and Bi's in Bi₂Se₃ by over half.", "The remaining notes are on the crystal's structure and ground state.", "The gap of a halide in r²SCAN+rVV10 is typically 25 to 35% too narrow, by our tests."], "caution": "The crystal's structure or ground state is in some doubt; see the notes after the results.", "values": {"sites": {"Sn": {"isomer_shift_mm_per_s": 4.27, "quadrupole_splitting_mm_per_s": -0.2, "Vzz_1e21_V_per_m2": 2.4, "asymmetry": 0, "Vzz_axis": "along c"}}}, "structure": {"cell": {"a": 6.874, "c": 11.442}, "sites": [["Zr", "2c", "1/3", "2/3", 0.25], ["Sn", "2a", 0, 0, 0.25], ["Cl", "12i", 0.0396, 0.3695, 0.1256]], "relaxed_in": "r²SCAN+rVV10", "starting_structure": "a guess, made by putting other elements into another crystal's structure, and relaxing or resizing it with learned potentials"}, "ground_state": {"method": "r²SCAN+rVV10", "program": "dft", "energy_above_hull_meV_per_atom": 9, "magnetic_order": "none"}, "notes_on_the_results": {"notes": ["By Löwdin's projections, Sn's valence shell holds 1.94 s and 1.30 p electrons, of which the p orbital along the axis of Vzz holds 0.41 electrons, and the two across it 0.45 each on average. These counts move charge from anions to cations, so they compare only between sites with like neighbours, and to about 0.03 electron. In our tests an imbalance of under 0.2 electron followed the gradient poorly. In a few test crystals an s electron was worth about +3.6 mm/s of shift, and a p electron −0.4.", "The remaining notes are on the crystal's structure and ground state.", "Learned potentials relaxed some other structures of this formula and put them higher, and DFT didn't calculate them, so one may still be lower."]}, "run_times": {"this_property": ["r²SCAN+rVV10 single point with electric field gradients (16 atoms, 144 k-points): 11 s on 16 vCPUs (Intel Xeon).", "r²SCAN+rVV10 single point (16 atoms, 144 k-points): 23 s on 16 vCPUs (Intel Xeon).", "Together these used 9.1 vCPU-minutes."]}}